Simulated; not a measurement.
{"formula": "ZrTa5Nb4", "space_group": "P4/mmm", "property": "Bader charges", "method": {"name": "r²SCAN, with Bader's analysis of the density", "program": "our DFT code", "known_error": "In our tests on over 100 crystals, our DFT code's and VASP's mean charges of an element differed by 0.01 e in the median, and by about 0.3 e at most, in perchlorates, where our DFT code's match a calculation with all the electrons."}, "notes": ["Sites are numbered by element in the order of the structure's list, and are given only where an element's atoms differ by 0.05 e or more.", "A Bader charge is not an oxidation state: in a salt it's usually smaller, and in an alloy it also counts how the atoms share the space.", "Our own script averages the atoms' charges, and gives any maximum of the density on a bond between two like atoms of a non-metal or metalloid to those atoms.", "Electrons between the atoms, as in an electride, count as an atom's unless the density has a maximum there.", "The values leave out spin–orbit coupling."], "values": {"mean_charges_e": {"Zr": 0.87, "Ta": -0.24, "Nb": 0.08}, "charges_of_unlike_sites_e": {"Ta1": -0.11, "Ta2": -0.49, "Ta3": -0.06}, "mean_basin_volumes_Å3": {"Zr": 16.7, "Ta": 19.9, "Nb": 17.3}}, "structure": {"cell": {"a": 3.316, "c": 16.859}, "sites": [["Zr", "1a", 0, 0, 0], ["Ta", "1d", 0.5, 0.5, 0.5], ["Ta", "2h", 0.5, 0.5, 0.1143], ["Ta", "2h", 0.5, 0.5, 0.3039], ["Nb", "2g", 0, 0, 0.206], ["Nb", "2g", 0, 0, 0.4027]], "relaxed_in": "r²SCAN", "starting_structure": "a calculated one from the Alexandria database"}, "ground_state": {"method": "r²SCAN", "program": "our DFT code", "energy_above_hull_meV_per_atom": 49, "magnetic_order": "none"}, "run_times": {"this_property": ["Our DFT code, r²SCAN single point with Bader charges (10 atoms, 484 k-points): 68 s on 4 vCPUs (AMD EPYC)."]}}